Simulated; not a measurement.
{"formula": "Cu2GaAlSe2S2", "space_group": "C2", "property": "electronic permittivity and Born charges", "method": {"name": "HSE06 perturbation theory, with the ions held, on the structure from r²SCAN", "program": "dft", "known_error": "In our tests of HSE06 on 19 crystals without moments, the electronic permittivity was typically 2% from the measured one, and at worst 35% too low."}, "notes": ["Those differ slightly, which adds to the error of any difference between the runs, and can by itself fail a check.", "The indices and the reflectance, at normal incidence, hold well below the gap and above the vibrations, and the polarisability is by Clausius and Mossotti's relation. A single permittivity is a mean over directions, and the single index and the reflectance follow from the mean electronic permittivity. The principal indices are listed lowest first, and the birefringence is their spread.", "Tensors have x along a and y in the plane of a and b, and a Born tensor is that of the atom at its site's listed position, with a row for each direction of the field. An element's sites are numbered in the structure's order.", "The structure's stability wasn't tested in HSE06.", "The remaining notes are on the crystal's structure and ground state.", "r²SCAN puts Cu's and Ag's filled d levels too high, so such a compound's gap is typically 0.6 to 1.1 eV too narrow, and can close."], "caution": "Some of these results are doubtful; see the notes after them.", "values": {"electronic_permittivity": 6.46, "refractive_index": 2.54, "principal_refractive_indices": [2.537, 2.543, 2.548], "birefringence": 0.012, "reflectance_below_the_gap": 0.19, "electronic_polarisability_Å3_per_formula_unit": 24.7, "electronic_permittivity_tensor": [[6.49, 0, 0], [0, 6.47, 0], [0, 0, 6.43]], "born_charges_e": [{"site": "Cu1", "mean": 0.79, "tensor": [[0.88, 0, 0.09], [0, 0.79, 0], [-0.02, 0, 0.7]]}, {"site": "Cu2", "mean": 0.8, "tensor": [[0.73, 0, -0.03], [0, 0.78, 0], [0.09, 0, 0.88]]}, {"site": "Ga", "mean": 2.72, "tensor": [[2.68, 0, 0.05], [0, 2.83, 0], [-0.05, 0, 2.65]]}, {"site": "Al", "mean": 2.6, "tensor": [[2.51, 0, -0.3], [0, 2.78, 0], [0.29, 0, 2.52]]}, {"site": "Se", "mean": -1.62, "tensor": [[-1.59, 0.41, 0.19], [0.3, -1.72, -0.42], [0.07, -0.39, -1.55]]}, {"site": "S", "mean": -1.83, "tensor": [[-1.81, -0.47, -0.09], [-0.5, -1.87, -0.41], [-0.23, -0.49, -1.83]]}]}, "structure": {"cell": {"a": 7.705, "b": 10.788, "c": 5.462, "beta": 135.1}, "sites": [["Cu", "2a", 0, 0, 0], ["Cu", "2b", 0, 0.2795, 0.5], ["Ga", "2a", 0, 0.5131, 0], ["Al", "2b", 0, 0.7711, 0.5], ["Se", "4c", 0.2442, 0.1417, 0.9971], ["S", "4c", 0.249, 0.8897, 0.5072]], "relaxed_in": "r²SCAN", "starting_structure": "a calculated one from the Materials Project"}, "ground_state": {"method": "r²SCAN", "program": "dft", "energy_above_hull_meV_per_atom": 30, "magnetic_order": "none"}, "notes_on_the_results": {"notes": ["The field's k-mesh was a little too coarse. So HSE06's response is corrected by two thirds of the change that r²SCAN shows from that mesh to a converged one, since HSE06's electronic permittivity changed by about that share in our tests. Uncorrected, the mean electronic permittivity is 6.42.", "Where the gap without exact exchange is narrow or closed, as it is here, HSE06's electronic permittivity can be far off."]}, "run_times": {"this_property": ["HSE06 single point (8 atoms, 48 k-points): 22 s on 16 vCPUs (AMD EPYC).", "HSE06 DFPT permittivity and Born charges with their ground state (8 atoms, 48 k-points): 17 min on 16 vCPUs (AMD EPYC).", "HSE06 DFPT permittivity and Born charges with their ground state (8 atoms, 224 k-points): 37 min on 32 vCPUs (AMD EPYC).", "r²SCAN DFPT permittivity and Born charges with their ground state, 2 runs (8 atoms): 53 s (48 k-points) and 3.9 min (224 k-points) on 16 vCPUs (AMD EPYC).", "r²SCAN DFPT permittivity and Born charges with their ground state (8 atoms, 128 k-points, further k-points of its own for the field's response): 56 s on 16 vCPUs (AMD EPYC).", "Together these used 26 vCPU-hours."]}}